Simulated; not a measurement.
{"formula": "CsCuUS4", "space_group": "P2_1/m", "property": "relaxed structure and formation energy", "method": {"name": "r²SCAN+rVV10", "program": "dft", "known_error": "On compounds of Pa to Cm in our tests, with or without rVV10, it missed over 50 measured formation enthalpies by 0.07 to 0.08 eV per atom and 147 volumes by 2.2% on average. Its competing phases and elements may have used any of our builds. Put on one zero, their energies agreed within 0.13 meV per atom in nine of ten, but about one magnetic run in fifty ended in another state."}, "notes": ["A learned potential took the relaxation's first steps, and DFT finished it. No distortion of lower symmetry was looked for, except any that an order of spins or orbitals brings, so the crystal may be unstable against one.", "The values with spin–orbit coupling rest on a further run, with no atom moved and the spins started along c. All the others leave it out. With Pa to Cm we haven't tested the coupling's effect on the formation energy against measurement, and it can differ much between functionals and between programs.", "The hull is built from a list of measured and predicted phases of these elements, in the same method. Most of those were relaxed by a learned potential and then loosely by DFT, which in a few left the potential's cell as it was.", "In our tests the cohesive energies of 22 transition metals missed by 0.4 eV per atom on average, and a compound carries its elements' errors in proportion.", "In our tests the cohesive energies of Th to Cm missed by up to 1 eV per atom.", "The states at the Fermi level are averaged over about 0.1 eV.", "A label such as S1 counts that element's sites, in the structure's order.", "The formation energy is relative to bcc Cs, fcc Cu, α-U and orthorhombic S₈.", "Our list of phases has no other structure of this formula, so none was compared.", "A partly filled 5f shell has several states in r²SCAN, and a calculation can end in one that is up to 0.1 eV per atom above the lowest, with another gap and another ranking of the magnetic orders.", "The moments on uranium are the spins alone, without the orbital moment, which opposes the spin and is usually as large or larger. The real moments on uranium, and their order, may be quite different, or they may vanish.", "Uranium has no stable isotope, so this crystal is radioactive.", "r²SCAN+rVV10 can give a metal moments that are too large, or that the real one lacks, and can choose the wrong order."], "caution": "Some of these results are doubtful; see the notes after them.", "values": {"formation_energy_eV_per_atom": -1.232, "energy_above_hull_meV_per_atom": 61, "cohesive_energy_eV_per_atom": 4.55, "band_gap_eV": 0.0, "states_at_fermi_level_per_eV_per_atom": 0.27, "unenhanced_sommerfeld_coefficient_mJ_per_K2_per_mol_of_atoms": 0.63, "density_g_per_cm3": 5.57, "volume_Å3_per_atom": 23.96, "magnetic_order": "ferromagnetic", "kind_of_order_is_decided_in_this_method": false, "net_moment_μB_per_formula_unit": 1.18, "formation_energy_with_spin_orbit_eV_per_atom": -1.243, "band_gap_with_spin_orbit_eV": 0.0, "states_at_fermi_level_with_spin_orbit_per_eV_per_atom": 0.27, "dimensions_of_bonding": 3, "is_polar": false, "nearest_neighbours_Å": {"Cu–S": 2.24, "U–S": 2.54, "Cs–S": 3.3}, "neighbours": {"Cs": "8 S at 3.30 to 3.69 Å", "Cu": "4 S (3 at 2.24 and 1 at 2.26 Å) and 1 U at 3.11 Å [CuS₄, with angles of 84, 106, 111 and 123°]", "U": "8 S at 2.54 to 2.96 Å and 1 Cu at 3.11 Å", "S1": "1 Cu at 2.26 Å, 3 U (1 at 2.67 and 2 at 2.96 Å) and 1 Cs at 3.69 Å", "S2": "1 Cu at 2.24 Å, 1 U at 2.54 Å and 3 Cs (2 at 3.30 and 1 at 3.46 Å)", "S3": "1 Cu at 2.24 Å, 1 S at 2.57 Å, 2 U at 2.80 and 2.85 Å and 2 Cs at 3.58 and 3.60 Å"}, "shortest_distances_of_other_pairs_Å": {"Cs–Cu": 3.9}, "lowest_mixture_of_other_formulas": [{"formula": "CsCuUS3", "space_group": "Cmcm", "share_of_atoms": 0.857, "formation_energy_eV_per_atom": -1.509, "structure_is_from": "the Materials Project"}, {"formula": "S", "share_of_atoms": 0.143}], "energy_above_that_mixture_meV_per_atom": 61}, "structure": {"cell": {"a": 6.64, "b": 5.563, "c": 9.906, "beta": 113.55}, "sites": [["Cs", "2e", 0.1831, 0.25, 0.4568], ["Cu", "2e", 0.0921, 0.25, 0.8353], ["U", "2e", 0.7131, 0.25, 0.9439], ["S", "2e", 0.1505, 0.25, 0.0764], ["S", "2e", 0.7322, 0.25, 0.6926], ["S", "4f", 0.3265, 0.5187, 0.8111]], "relaxed_in": "r²SCAN+rVV10", "before_relaxation": {"source": "a calculated one from the Alexandria database", "space_group": "P2_1/m", "cell": {"a": 6.195, "b": 6.468, "c": 9.403, "beta": 107.69}, "sites": [["Cs", "2e", 0.2019, 0.25, 0.4524], ["Cu", "2e", 0.1325, 0.25, 0.8512], ["U", "2e", 0.6831, 0.25, 0.948], ["S", "2e", 0.1065, 0.25, 0.0841], ["S", "2e", 0.7727, 0.25, 0.6997], ["S", "4f", 0.3571, 0.515, 0.8199]]}}, "notes_on_the_results": {"notes": ["The crystal's relaxation moved far from the starting structure.", "Through its 4 S, Cu shares edges with 4 U. Through its 8 S, U shares edges with 4 Cu and 4 U, and corners with 2 U. That count leaves out Cs.", "The magnetic order is undecided, since the lowest states are too close to rank with confidence.", "Its electrons could fill whole bands, but these overlap the next by at least 1.11 eV. r²SCAN puts the filled 5f levels of uranium too high and the empty ones too low, which can close a gap, and then makes its magnetic order unreliable."]}, "run_times": {"relaxation_and_ground_state": ["The learned potential PET-OMat, first guess at the structure, which DFT may not use (14 atoms): 7 s on 4 vCPUs (AMD EPYC).", "r²SCAN+rVV10 single point, 7 runs (14 atoms): from 14 s (48 k-points, light settings) to 43 s (36 k-points, spin-polarised, light settings) on 4 vCPUs (Intel Xeon), summing to 2.9 min.", "r²SCAN+rVV10 single point, 28 runs: from 7 s (28 atoms, 20 k-points, light settings) to 6.8 min (28 atoms, 160 k-points, spin-polarised) on 16 vCPUs, summing to 18 min.", "r²SCAN+rVV10 relaxation, 6 runs: from 44 s (14 atoms, 60 k-points, 8 steps) to 66 min (28 atoms, 160 k-points, spin-polarised, 8 steps) on 16 vCPUs, summing to 96 min.", "r²SCAN+rVV10 relaxation (28 atoms, 60 k-points, spin-polarised, 16 steps): 1.9 h on 32 vCPUs (Intel Xeon).", "r²SCAN+rVV10 single point (14 atoms, 36 k-points, spin-polarised, light settings): 6.2 min on 4 vCPUs (Intel Xeon).", "r²SCAN+rVV10 single point, 3 runs (spin-polarised, light settings): from 38 s (14 atoms, 96 k-points) to 3.1 min (28 atoms, 50 k-points) on 16 vCPUs (Intel Xeon), summing to 4.7 min.", "r²SCAN+rVV10 relaxation, with its SCF unconverged (28 atoms, 60 k-points, spin-polarised, 4 steps): 20 min on 16 vCPUs (Intel Xeon).", "r²SCAN+rVV10 single point with band energies (14 atoms, 288 k-points, bands at 216 k-points, spin-polarised): 75 s on 16 vCPUs (Intel Xeon).", "r²SCAN+rVV10 single point with density of states (14 atoms, 80 k-points, 640-point k-mesh for the density of states, spin-polarised): 2.3 min on 16 vCPUs (Intel Xeon).", "r²SCAN+rVV10+SOC single point with density of states (14 atoms, 80 k-points, 640-point k-mesh for the density of states): 52 s on 16 vCPUs (AMD EPYC).", "Together these used 99 vCPU-hours."]}}